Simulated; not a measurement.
{"formula": "Zn5Ga4Al2", "space_group": "C2/m", "property": "optical response and colour of a metal", "method": {"name": "r²SCAN", "program": "dft", "known_error": "In our tests on 21 metals, its reflectance near 633 nm missed the measured one by 4 percentage points in the median, but by 19 to 28 in copper, TiN and AuAl₂, and in an earlier test by 38 in VN."}, "notes": ["The spectrum is that of independent particles, without local fields or spin–orbit coupling. The free electrons' damping isn't calculated, but taken as 0.1 eV. The transitions between bands are smeared by 0.1 eV, and their lifetimes, which would smooth peaks and dips, are left out.", "A reflectance is a flat surface's at normal incidence, and the colour is that of its mirror reflection in daylight. They and ε are means over polarisations. The film is free-standing and has that mean ε, and the sunlight is AM1.5G. The sphere is far smaller than the wavelength, and a value for a range is a mean over photon energy.", "The lowest plasmon is taken as the first energy at which ε₁ rises through zero with an ε₂ under 2, or under 5 if that zero is sharp. The strongest peak of energy loss can lie far higher. Over 8 eV ε₁ often grazes zero, so the plasmon can be many eV wide, and another zero could have counted. Its energy hasn't been tested against measurement."], "values": {"unscreened_plasma_energy_of_free_electrons_eV": 7.18, "least_unscreened_plasma_energy_over_polarisations_eV": 6.22, "polarisation_of_plasmon_and_onset": "in the direction in which the crystal conducts best", "lowest_plasmon_eV": 13.78, "interband_onset_eV": null, "reflectance_percent": {"450 nm": 84, "550 nm": 82, "633 nm": 83, "650 nm": 83}, "permittivity_at_633_nm": {"ε1": -39, "ε2": 32}, "interband_ε2": {"0.5 eV": 158, "0.75 eV": 136, "1 eV": 98, "1.25 eV": 79, "1.5 eV": 56, "2 eV": 30, "3 eV": 11, "5 eV": 2.1}, "plasmonic_quality_−ε1/ε2_at_633_nm": 1.2, "colour_CIELAB": {"L*": 93, "a*": 0, "b*": -1, "C*": 1}, "sunlight_absorbed_by_an_opaque_piece_percent": 16, "daylight_through_a_10_nm_film_percent": 9, "width_of_hyperbolic_range_eV": 0.0, "absorption_of_a_small_sphere_in_water_um2_per_um3": {"400 to 700 nm": 4.7, "700 to 1350 nm": 1.4}, "mean_interband_ε2_from_800_to_2500_nm": 102}, "structure": {"cell": {"a": 21.301, "b": 2.728, "c": 6.216, "beta": 93.47}, "sites": [["Zn", "2a", 0, 0, 0], ["Zn", "4i", 0.2724, 0, 0.6704], ["Zn", "4i", 0.3043, 0, 0.0817], ["Ga", "4i", 0.396, 0, 0.8199], ["Ga", "4i", 0.4614, 0, 0.3373], ["Al", "4i", 0.1434, 0, 0.5691]], "relaxed_in": "r²SCAN", "starting_structure": "a calculated one from the Alexandria database"}, "ground_state": {"method": "r²SCAN", "program": "dft", "energy_above_hull_meV_per_atom": 57, "magnetic_order": "none"}, "notes_on_the_results": {"notes": ["The free electrons' plasma energy is 7.18 eV (7.7 at 3° from a, 7.6 along b and 6.2 nearly perpendicular to the ab plane). The plasmon is given for light polarised in the direction in which the crystal conducts best. With the transitions between bands, the lowest plasmon lies at 13.78 eV, where that polarisation's ε₁ rises through zero and ε₂, with the free electrons' part, is 0.37.", "For light polarised in the direction in which the crystal conducts best, the ε₂ of the transitions between bands is already over 1 at 0.3 eV, the lowest energy that is looked at, so no onset is given. A clear window, in which it stays under 1 just above the plasmon, is looked for only where the plasmon lies under 5 eV.", "At 633 nm, by axis, ε is −46 + 31i along b, −45 + 26i at 16° from a and −26 + 40i at 13° from c. Depending on the polarisation, the reflectance runs from 76 to 87%, a contrast of 11 points.", "The absorption of a small sphere of it in water has no strong, clear peak between 0.5 and 5 eV, but rises to 48 μm² per μm³ by 5 eV. The sphere's plasmon needs ε₁ near −3.5 and a small ε₂."]}, "run_times": {"this_property": ["r²SCAN single point with independent-particle optics (11 atoms, 384 k-points, 96-point k-mesh for the optics, 116 bands, k·p interpolation between the k-points): 38 s on 16 vCPUs (AMD EPYC)."]}}